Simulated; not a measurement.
{"reaction": "[MoO₃(OH)]⁻ + C₉H₇NO ⇌ [MoO₃(C₉H₆NO)(H₂O)]⁻", "what": "Exchange of hydroxide, oxide or water for C₉H₇NO, to give Mo(VI) with 1 × 8-hydroxyquinolinate, at a net charge of −1", "ligand": {"name": "8-hydroxyquinolinate", "as_a_neutral_molecule": "C₉H₇NO", "SMILES_without_its_movable_protons,_and_with_its_donors_numbered": "[O-:1]c1cccc2ccc[n:2]c12"}, "about": "An equilibrium in water at 25 °C and infinite dilution, of the sort that decides what wet etches, cleans and polishes dissolve and keep in solution. A complex here has one central atom, and is given in its lowest form found, with whatever number of bound waters that has. Ions and ligands are crossed to fill series, so many of these species would really precipitate, polymerise or react further, or form too slowly to be seen, and none of that is considered.", "series": ["Exchange of hydroxide, oxide or water for C₉H₇NO, to give M(VI) with 1 × 8-hydroxyquinolinate, at a net charge of −1", "Exchange of hydroxide, oxide or water for L, with a charge of 0, to give Mo(VI) with 1 × L, at a net charge of −1", "Exchange of hydroxide, oxide or water for C₉H₇NO, to give Mo(VI) with n × 8-hydroxyquinolinate, at a net charge of −1", "Exchange of hydroxide, oxide or water for C₉H₇NO, to give Mo(VI) with 1 × 8-hydroxyquinolinate, at a net charge of q"], "method": {"solvent": "There are two models of the water, both inside a continuum. The fuller one gives each solute 12 explicit outer waters, beyond any that are bound to its centre. The other has no outer waters. The continuum has no hydrogen bonds, and hydrates small or highly charged ions too weakly, so without outer waters a reaction that neutralises charge is often too favourable by many powers of ten.", "structures": "The learned potential OrbMol-v2, with a cheap continuum and corrections from DFT, searched the number of bound waters, the donors, the protons' places, the shape and the conformation. The lowest forms were then relaxed in B3LYP-D4 by PySCF, in C-PCM water with SMD's radii, with def2-SVP on H to F, def2-TZVP on heavier atoms (less the main groups' f functions), and diffuse functions on N, chalcogens and halogens. They were ranked by their free energy in ωB97M-V, the main method, less 8 kJ/mol for each bound water, which is our estimate of its gain from outer waters. The lowest was given outer waters, as were any close second and any likely form with one or two more bound waters, which may last only among outer ones. The lowest of those was then taken, by that method and the potential's vibrations, or by DFT's own where those were in doubt. It's used in every method. The model with no outer waters uses the form from which that cluster was begun, which needn't be its own lowest. Except under its clusters, a species is described below as it is with no outer waters.", "outer_waters": "The learned potential searched about 250 arrangements of the outer waters on that form, and B3LYP-D4 relaxed the whole of the likeliest cluster in which the solute keeps its protons and ligands. Its vibrations are from one-sided differences of DFT's forces, less the potential's estimate of their anharmonic error. A solute X has the chemical potential of X(H₂O)₁₂, less that of (H₂O)₁₂ at a twelfth of the liquid's concentration. One minimum so stands for the liquid's many arrangements. Bound waters may come off as it relaxes, which leaves more than 12 outer ones, and those further ones are subtracted at water's own chemical potential. The solute's conformation isn't searched again among the waters, so it may keep an inner hydrogen bond that they would really open. A free ligand, or an ion with only water's ligands, usually has the mean of two or three independent searches. Any CCSD(T) value with outer waters is ωB97M-V's, plus what CCSD(T) changes in the reaction without them, in which each proton is for this counted as H₃O⁺ less H₂O. There is none if a species has another form among the waters.", "free_energies": "All methods share the terms for nuclear motion: a rigid rotor with B3LYP-D4's unscaled harmonic vibrations, from differences of its forces, with Grimme's free-rotor entropy for modes under about 100 cm⁻¹. Small imaginary wavenumbers, which waters' nearly free turns often give, count as real. The terms include the spin's multiplicity and the symmetry number, which for a complex and its clusters is that of its donors on the nearest ideal polyhedron, halved if it's chiral and its ligand isn't. A linear complex has the whole molecule's, if that is larger. Other forms, conformers and orbital degeneracy aren't counted. Solutes are at 1 mol/L, and water is the pure liquid.", "stand_ins": "So it searched again, with a closed-shell element standing in for the centre, for the forms and outer waters of [MoO₃(OH)]⁻, and for the forms and outer waters of [MoO₃(C₉H₆NO)(H₂O)]⁻. DFT relaxed both results with the real element, and the second was taken if it was clearly lower or a new form.", "energies": "Final energies are single points by PySCF, in the def2-TZVPD basis with density fitting, in SMD's continuum of water at 25 °C, with SMD18's radii for Br and I and at least 2 Å for each metal. Elements past Kr have def2's scalar-relativistic core potentials, and there is no other relativity, no spin–orbit coupling and no counterpoise correction. The second continuum is C-PCM, with 1.2 times the van der Waals radii (1.32 Å for H, and at least 2.4 Å for metals) and no surface tensions. The values in a vacuum are on the same structures. There most ions with two or more negative charges don't bind their last electrons, which only the basis holds in.", "water": "With outer waters, a water molecule's chemical potential is the step from (H₂O)₁₂ to (H₂O)₁₃, by the means of about 16 searches of each. Without them, it's that of one molecule in the continuum, at 55.34 mol/L.", "properties": "Charges, spins and Wiberg's bond orders are of ωB97M-V's orbitals in SMD, in intrinsic atomic orbitals that are built on the free atoms' Hartree–Fock orbitals. The frontier levels are that calculation's too, where the lowest empty one is often a diffuse state, and the dipole is about the centre of mass.", "tests": "Of 464 species that were searched again with twice the starts, 13 came out over 14 kJ/mol lower with outer waters, which is 2.5 powers of ten in a constant, and 13 as much higher. The largest fall was 25 kJ/mol. Of 925 searches of outer waters on ions that had several, 1 ended over 25 kJ/mol above their middle one, or the lower of two. Such a stray is left out, but wouldn't be noticed in a complex with a ligand, which nearly always has only one. In 189 reactions with no outer waters, ωB97M-V/def2-QZVPPD was 2.9 kJ/mol from the main method on average (4.2% of their free energies' mean size). In 189 reactions with no outer waters, ωB97M-V by Psi4 was 0.9 kJ/mol from the main method on average (1.3% of their free energies' mean size).", "runs": "The runs below include those on rival forms, whose warnings needn't apply to the forms that are used."}, "results": [{"model": "with 12 outer waters", "equation": "[MoO₃(OH)]⁻ + C₉H₇NO ⇌ [MoO₃(C₉H₆NO)(H₂O)]⁻", "known_error": "We found too few measured constants of this sort to check it. As a rough guide, this is the check of our binding constants. Against 553 binding constants that were measured, or follow from measured constants, ωB97M-V's values with 12 outer waters were 2.5 powers of ten off on average (50% of their mean size), with a mean error of +1.8.", "scatter": "Independent searches of one solute's outer waters scatter by about 6 kJ/mol, which here is a standard deviation of about 1.3 in the value.", "log₁₀ K of exchange": {"ωB97M-V": 5.5, "PBE0-D3(BJ)": 3.2, "r²SCAN-D4": 5.1}, "agreement": "The 3 methods agree in sign, and span 2.3, or 42% of ωB97M-V's value. They share the structures and the model of the water, whose errors aren't in that spread."}, {"model": "with no outer waters", "equation": "[MoO₃(OH)]⁻ + C₉H₇NO ⇌ [MoO₃(C₉H₆NO)(H₂O)]⁻", "known_error": "We found too few measured constants of this sort to check it. As a rough guide, this is the check of our binding constants. Against 553 binding constants that were measured, or follow from measured constants, ωB97M-V's values with no outer waters were 9.3 powers of ten off on average (185% of their mean size), with a mean error of +9.3.", "log₁₀ K of exchange": {"ωB97M-V": -1.4, "PBE0-D3(BJ)": -1.8, "r²SCAN-D4": 0.1, "LC-ωPBE-D3(BJ)": -1.2}, "agreement": "The 4 methods differ in sign, and span 1.9, or 136% of ωB97M-V's value. They share the structures and the model of the water, whose errors aren't in that spread.", "in_another_continuum": {"ωB97M-V in C-PCM": -1.0}}], "free_energy's_parts_kJ_per_mol": {"ωB97M-V energy in a vacuum": -3.6, "ωB97M-V SMD solvation": -39.1, "B3LYP-D4 nuclear motion, with spin and symmetry": 51.0, "total with no outer waters": 8.3, "ωB97M-V change to the model with outer waters": -39.7, "total with 12 outer waters": -31.4}, "species": [{"species": "[MoO₃(OH)]⁻", "spin": "singlet", "coordination_number": 4, "shape": "tetrahedral", "bonds_to_the_centre": [{"donor": "O", "B3LYP-D4_lengths_Å": [1.736, 1.738, 1.738], "ωB97M-V_bond_orders": [1.5, 1.48, 1.48]}, {"donor": "OH", "B3LYP-D4_lengths_Å": [1.916], "ωB97M-V_bond_orders": [0.71]}], "ωB97M-V_charges_e": {"Mo": 1.88, "O, on average": -0.81, "OH": -0.45}, "most_positive_proton": {"on": "O", "ωB97M-V_charge_e": 0.415, "B3LYP-D4_bond_length_Å": 0.972}, "ωB97M-V_levels_eV": {"highest filled": -10.364, "lowest empty": 0.836}, "ωB97M-V_dipole_D": 4.85, "ωB97M-V_SMD_solvation_energy_kJ_per_mol": -283.3, "B3LYP-D4_zero_point_energy_kJ_per_mol": 55.8, "symmetry_number": 3, "searched": {"relaxations by the learned potential": 528, "constitutions ranked by DFT": 25, "forms that DFT began to relax": 13}, "its_clusters_with_outer_waters": [{"hydrogen_bonds_given_to_the_outer_waters": 1, "hydrogen_bonds_taken_from_them": 7, "ωB97M-V_charge_on_them_e": -0.24, "B3LYP-D4_bonds_to_the_centre_Å": {"O": [1.742, 1.743, 1.754], "OH": [1.863]}, "ωB97M-V_chemical_potential_less_that_with_no_outer_waters_kJ_per_mol": 3.2}, {"hydrogen_bonds_given_to_the_outer_waters": 1, "hydrogen_bonds_taken_from_them": 6, "ωB97M-V_charge_on_them_e": -0.2, "B3LYP-D4_bonds_to_the_centre_Å": {"O": [1.74, 1.747, 1.747], "OH": [1.873]}, "ωB97M-V_chemical_potential_less_that_with_no_outer_waters_kJ_per_mol": 5.3}, {"hydrogen_bonds_given_to_the_outer_waters": 1, "hydrogen_bonds_taken_from_them": 6, "ωB97M-V_charge_on_them_e": -0.19, "B3LYP-D4_bonds_to_the_centre_Å": {"O": [1.739, 1.747, 1.748], "OH": [1.872]}, "ωB97M-V_chemical_potential_less_that_with_no_outer_waters_kJ_per_mol": 5.3}]}, {"species": "C₉H₇NO", "spin": "singlet", "the_ligands'_movable_protons_are_on": {"phenolic O": 1}, "most_positive_proton": {"on": "O", "ωB97M-V_charge_e": 0.407, "B3LYP-D4_bond_length_Å": 0.98}, "ωB97M-V_most_negative_donor's_charge_e": -0.56, "ωB97M-V_levels_eV": {"highest filled": -8.234, "lowest empty": 0.318}, "ωB97M-V_dipole_D": 4.21, "ωB97M-V_SMD_solvation_energy_kJ_per_mol": -22.0, "B3LYP-D4_zero_point_energy_kJ_per_mol": 367.7, "symmetry_number": 1, "searched": {"relaxations by the learned potential": 132, "constitutions ranked by DFT": 2, "forms that DFT began to relax": 4}, "its_clusters_with_outer_waters": [{"hydrogen_bonds_given_to_the_outer_waters": 1, "hydrogen_bonds_taken_from_them": 3, "ωB97M-V_charge_on_them_e": -0.1, "ωB97M-V_chemical_potential_less_that_with_no_outer_waters_kJ_per_mol": 27.9}, {"hydrogen_bonds_given_to_the_outer_waters": 1, "hydrogen_bonds_taken_from_them": 4, "ωB97M-V_charge_on_them_e": -0.1, "ωB97M-V_chemical_potential_less_that_with_no_outer_waters_kJ_per_mol": 25.1}, {"hydrogen_bonds_given_to_the_outer_waters": 1, "hydrogen_bonds_taken_from_them": 3, "ωB97M-V_charge_on_them_e": -0.1, "ωB97M-V_chemical_potential_less_that_with_no_outer_waters_kJ_per_mol": 20.0}]}, {"species": "[MoO₃(C₉H₆NO)(H₂O)]⁻", "spin": "singlet", "coordination_number": 6, "shape": "distorted octahedral", "opposite_each_other": ["H₂O and O", "O and ring N of C₉H₆NO"], "bonds_to_the_centre": [{"donor": "phenolic O of C₉H₆NO", "B3LYP-D4_lengths_Å": [2.113], "ωB97M-V_bond_orders": [0.4]}, {"donor": "ring N of C₉H₆NO", "B3LYP-D4_lengths_Å": [2.343], "ωB97M-V_bond_orders": [0.25]}, {"donor": "O", "B3LYP-D4_lengths_Å": [1.739, 1.749, 1.749], "ωB97M-V_bond_orders": [1.53, 1.46, 1.48]}, {"donor": "H₂O", "B3LYP-D4_lengths_Å": [2.502], "ωB97M-V_bond_orders": [0.13]}], "ωB97M-V_charges_e": {"Mo": 1.78, "C₉H₆NO": -0.49, "O, on average": -0.79, "H₂O": 0.09}, "most_positive_proton": {"on": "O", "ωB97M-V_charge_e": 0.421, "B3LYP-D4_bond_length_Å": 0.97}, "ωB97M-V_levels_eV": {"highest filled": -7.917, "lowest empty": 0.017}, "ωB97M-V_dipole_D": 20.11, "ωB97M-V_SMD_solvation_energy_kJ_per_mol": -344.4, "B3LYP-D4_zero_point_energy_kJ_per_mol": 430.0, "symmetry_number": 0.5, "searched": {"relaxations by the learned potential": 352, "constitutions ranked by DFT": 48, "forms that DFT began to relax": 18}, "other_forms": [{"form": "[MoO₃(C₉H₆NO)]⁻", "spin": "singlet", "shape": "trigonal bipyramidal", "donors": {"phenolic O of C₉H₆NO": 1, "ring N of C₉H₆NO": 1, "O": 3}, "free_energy_above_it_with_no_outer_waters_kJ_per_mol": {"ωB97M-V": -12.4, "PBE0-D3(BJ)": -16.2, "r²SCAN-D4": -8.7, "LC-ωPBE-D3(BJ)": -15.5}}], "B3LYP-D4_harmonic_wavenumbers_cm⁻¹": "53 68 111 141 151 158 163 176 200 207 228 244 294 330 340 362 391 445 465 483 506 522 529 579 613 627 662 760 773 810 815 822 829 865 910 918 925 982 1011 1029 1058 1075 1120 1142 1182 1246 1249 1314 1366 1409 1444 1446 1500 1542 1579 1627 1638 1660 3181 3193 3196 3202 3207 3220 3758 3836", "B3LYP-D4_atoms_Å": "Mo 0.000 0.000 0.000; O -0.511 -2.001 -0.447; C -0.528 -2.948 0.478; C -0.803 -4.291 0.236; C -0.794 -5.222 1.303; C -0.523 -4.846 2.608; C -0.245 -3.483 2.894; C 0.038 -2.963 4.184; C 0.282 -1.612 4.341; C 0.248 -0.763 3.212; N -0.003 -1.225 1.997; C -0.249 -2.549 1.821; H -1.025 -4.619 -0.782; H -1.010 -6.270 1.080; H -0.522 -5.576 3.420; H 0.055 -3.638 5.043; H 0.497 -1.185 5.322; H 0.428 0.310 3.305; O -0.623 0.500 -1.556; O -0.166 1.393 1.044; O 1.717 -0.191 -0.201; O -2.421 -0.200 0.602; H -2.570 -0.121 1.557; H -2.784 -1.067 0.363", "forms_compared_with_outer_waters": {"about": "Each is from its own search, and as DFT left it. Their free energies are by ωB97M-V and the learned potential's vibrations, and are unsure by about 10 kJ/mol. ", "forms": [{"form": "[MoO₃(C₉H₆NO)(H₂O)]⁻", "spin": "singlet", "shape": "octahedral", "donors": {"phenolic O of C₉H₆NO": 1, "ring N of C₉H₆NO": 1, "O": 3, "H₂O": 1}, "free_energy_kJ_per_mol": 0}, {"form": "[MoO₃(C₉H₆NO)]⁻", "spin": "singlet", "shape": "trigonal bipyramidal", "donors": {"phenolic O of C₉H₆NO": 1, "ring N of C₉H₆NO": 1, "O": 3}, "free_energy_kJ_per_mol": 14}]}, "its_clusters_with_outer_waters": [{"hydrogen_bonds_given_to_the_outer_waters": 2, "hydrogen_bonds_taken_from_them": 7, "ωB97M-V_charge_on_them_e": -0.27, "B3LYP-D4_bonds_to_the_centre_Å": {"phenolic O of C₉H₆NO": [2.108], "ring N of C₉H₆NO": [2.323], "O": [1.752, 1.753, 1.753], "H₂O": [2.339]}, "ωB97M-V_chemical_potential_less_that_with_no_outer_waters_kJ_per_mol": -10.8}], "the_first_cluster's_B3LYP-D4_atoms_Å": "Mo 0.000 0.000 0.000; O -0.203 -2.065 -0.367; C 0.018 -2.971 0.579; C -0.094 -4.344 0.401; C 0.178 -5.221 1.480; C 0.551 -4.757 2.729; C 0.666 -3.358 2.947; C 1.029 -2.752 4.178; C 1.095 -1.376 4.272; C 0.799 -0.585 3.139; N 0.470 -1.126 1.977; C 0.397 -2.478 1.863; H -0.389 -4.737 -0.574; H 0.087 -6.297 1.311; H 0.756 -5.445 3.551; H 1.250 -3.384 5.042; H 1.367 -0.883 5.207; H 0.835 0.504 3.186; O -0.805 0.366 -1.513; O -0.192 1.420 1.009; O 1.710 0.017 -0.383; O -2.099 -0.547 0.873; H -2.742 0.207 0.804; H -2.539 -1.300 0.405; O 0.889 -2.751 -2.784; H 1.456 -1.968 -2.968; H 0.439 -2.525 -1.936; O -4.301 1.796 -3.043; H -3.983 0.878 -2.853; H -5.025 1.953 -2.419; O 2.412 -0.422 -2.990; H 2.236 -0.217 -2.040; H 3.368 -0.567 -3.041; O -1.949 3.431 0.325; H -1.896 3.358 -0.658; H -1.266 2.792 0.634; O -0.760 -3.544 -4.758; H -1.145 -4.379 -4.452; H -0.160 -3.250 -4.020; O -2.624 -1.591 -5.079; H -3.412 -1.987 -5.481; H -1.976 -2.337 -4.987; O 3.688 0.452 1.450; H 3.001 0.220 0.780; H 3.568 -0.199 2.158; O 2.059 2.715 2.039; H 1.228 2.315 1.703; H 2.715 1.996 1.917; O -3.398 -2.471 -0.587; H -4.329 -2.547 -0.331; H -3.394 -1.875 -1.379; O -3.870 1.505 0.631; H -4.282 1.401 -0.241; H -3.250 2.273 0.524; O -3.124 -0.635 -2.575; H -2.937 -0.997 -3.478; H -2.261 -0.291 -2.238; O -1.785 2.829 -2.376; H -1.372 1.971 -2.132; H -2.705 2.577 -2.622"}], "run_times": ["a search by a learned potential (OrbMol-v2, with a cheap continuum), with single points by B3LYP-D4 in C-PCM water in PySCF, 3 runs (3 to 18 atoms): 18 to 167 s each on 8 vCPUs (AMD EPYC).", "relaxation of the likeliest forms by B3LYP-D4 in C-PCM water, in PySCF, 5 runs (3 to 9 atoms): 17 to 194 s each on 4 vCPUs (AMD EPYC).", "a search by a learned potential (OrbMol-v2, with a cheap continuum), with single points and forces by B3LYP-D4 in C-PCM water in PySCF, 2 runs (15 to 30 atoms): 166 to 1,798 s each on 8 vCPUs (AMD EPYC).", "a search by a learned potential (OrbMol-v2, with a cheap continuum and a closed-shell stand-in for the centre), with single points by B3LYP-D4 in C-PCM water in PySCF (15 atoms): 79 s on 8 vCPUs (AMD EPYC).", "a search by a learned potential (OrbMol-v2, with a cheap continuum and a closed-shell stand-in for the centre), with single points and forces by B3LYP-D4 in C-PCM water in PySCF, 2 runs (15 to 30 atoms): 181 to 1,645 s each on 8 vCPUs (AMD EPYC).", "vibrations by B3LYP-D4 in C-PCM water, in PySCF, 2 runs (3 to 6 atoms): 5 to 72 s each on 4 vCPUs (AMD EPYC).", "def2-TZVPD single points in PySCF, in four functionals in SMD water, and in ωB97M-V also in C-PCM and a vacuum, 4 runs (3 to 18 atoms): 11 to 536 s each on 4 vCPUs (AMD EPYC).", "a search for forms with more bound waters by a learned potential (OrbMol-v2, with a cheap continuum), with single points by B3LYP-D4 in C-PCM water in PySCF, 2 runs (12 to 27 atoms): 43 to 108 s each on 8 vCPUs (AMD EPYC, Intel Xeon).", "a search of outer waters by a learned potential (OrbMol-v2, with a cheap continuum), 8 runs (42 to 60 atoms): 614 to 1,469 s each on 32 vCPUs (AMD EPYC, Intel Xeon).", "relaxation with outer waters by B3LYP-D4 in C-PCM water, in PySCF, 11 runs (42 to 57 atoms): 428 to 2,017 s each on 16 vCPUs (AMD EPYC, Intel Xeon).", "a search of outer waters by a learned potential (OrbMol-v2, with a cheap continuum), with a closed-shell stand-in for the centre, 5 runs (42 to 60 atoms): 408 to 1,853 s each on 32 vCPUs (AMD EPYC, Intel Xeon).", "vibrations with outer waters by B3LYP-D4 in C-PCM water, in PySCF, 12 runs (42 to 60 atoms): 1,415 to 3,199 s each on 32 vCPUs (AMD EPYC, Intel Xeon).", "def2-TZVPD single points in PySCF, in three functionals in SMD water, 3 runs (42 atoms): 581 to 720 s each on 16 vCPUs (AMD EPYC).", "relaxation of the likeliest forms by B3LYP-D4 in C-PCM water, in PySCF, 3 runs (18 to 24 atoms): 138 to 1,207 s each on 8 vCPUs (AMD EPYC).", "vibrations by B3LYP-D4 in C-PCM water, in PySCF, 3 runs (18 to 24 atoms): 266 to 1,379 s each on 16 vCPUs (AMD EPYC, Intel Xeon).", "def2-TZVPD single points in PySCF, in three functionals in SMD water, 5 runs (54 to 60 atoms): 693 to 2,697 s each on 32 vCPUs (AMD EPYC).", "def2-TZVPD single points in PySCF, in four functionals in SMD water, and in ωB97M-V also in C-PCM and a vacuum, 2 runs (21 to 24 atoms): 752 to 762 s each on 8 vCPUs (AMD EPYC, Intel Xeon).", "relaxation with outer waters by B3LYP-D4 in C-PCM water, in PySCF, 2 runs (60 atoms): 1,354 to 1,537 s each on 32 vCPUs (AMD EPYC)."]}